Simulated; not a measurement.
{"formula": "Al2WO6", "space_group": "P4_2/mnm", "property": "surface energy and band edges", "of": {"face": "(1 1 0)", "termination": "O (out of 3 O), with 2 O (out of 3 O) at 0.68 Å and Al4W2O6 at 1.93 Å beneath it as cut"}, "method": {"name": "r²SCAN on a slab, with HSE06 for the band edges that are marked so", "program": "dft", "known_error": "In our tests on ten faces, ionisation energies were on average 0.4 eV off in HSE06 and 0.8 in r²SCAN, and up to 1.1 and 1.7 too low (MgO), and seven faces' affinities 0.3 and 0.4 eV off on average, and up to 0.9 and 1.2; the surface energy is untested."}, "notes": ["The band edges are the crystal's own, and leave out the face's states in the gap.", "The cut isn't flat, but goes round some atoms.", "The cut breaks 14.7 Al–O (1.88 to 1.91 Å) bonds per nm², for the two new faces together.", "The slab is bare and stoichiometric. A learned potential (PET-OMat) chose its cut and starting positions, from which r²SCAN relaxed it, with its middle held. A reconstruction may have been missed.", "The values leave out spin–orbit coupling.", "The remaining notes are on the crystal's structure and ground state.", "The gap in r²SCAN is typically 20 to 30% too narrow, by our tests."], "caution": "Some of these results are doubtful; see the notes after them.", "structure": {"cell": {"a": 4.486, "c": 8.604}, "sites": [["Al", "4e", 0, 0, 0.3359], ["W", "2a", 0, 0, 0], ["O", "4f", 0.3048, 0.3048, 0], ["O", "8j", 0.3017, 0.3017, 0.3338]], "relaxed_in": "r²SCAN", "starting_structure": "a calculated one from the Alexandria database", "slab": {"atoms": 108, "thickness_A": 19.0, "surface_cell": {"a": 6.34, "b": 8.6, "gamma": 90.0}}}, "values": {"surface_energy_J_per_m2": 1.02, "ionisation_energy_eV": 7.98, "electron_affinity_eV": 5.97, "ionisation_energy_hse06_eV": 8.78, "electron_affinity_hse06_eV": 5.73, "gap_at_face_eV": 1.78, "filled_surface_states_above_valence_top_eV": 0.23, "tensile_surface_stress_averaged_over_directions_N_per_m": 1.3, "outer_atoms_move_out_from_slab_middle_A": {"O": 0.1}}, "ground_state": {"method": "r²SCAN", "program": "dft", "energy_above_hull_meV_per_atom": 13, "magnetic_order": "none"}, "notes_on_the_results": {"notes": ["The surface stress isn't converged with thickness: a thinner slab gives 1.6 N/m."]}, "run_times": {"this_property": ["The learned potential PET-OMat, first guess at the structure, which DFT may not use (18 atoms): 14 s on 4 vCPUs (AMD EPYC).", "The learned potential PET-OMat, screening and relaxations of candidate slabs, 3 runs (at most 128 atoms): from 79 s (1 face) to 10 min (13 faces) on 16 vCPUs (AMD EPYC), summing to 14 min.", "r²SCAN relaxation in a fixed cell, 6 runs (cell with vacuum): from 10 s (36 atoms, 16 k-points, 5 steps) to 44 s (90 atoms, 8 k-points, 7 steps) on 16 vCPUs (AMD EPYC), summing to 3.2 min.", "r²SCAN single point, 4 runs (cell with vacuum): from 16 s (54 atoms, 15 k-points) to 34 s (108 atoms, 12 k-points) on 16 vCPUs (AMD EPYC), summing to 1.7 min.", "r²SCAN single point, 8 runs: from 7 s (18 atoms, 75 k-points) to 46 s (54 atoms, 25 k-points, cell with vacuum) on 4 vCPUs (AMD EPYC), summing to 2.9 min.", "r²SCAN single point with band energies, 3 runs (cell with vacuum): from 23 s (54 atoms, 25 k-points, bands at 23 k-points) to 70 s (108 atoms, 12 k-points, bands at 16 k-points) on 16 vCPUs (AMD EPYC), summing to 2.5 min.", "r²SCAN single point with band energies (18 atoms, 75 k-points, bands at 1 k-point): 8 s on 4 vCPUs (AMD EPYC).", "HSE06 single point (18 atoms, 75 k-points): 14 s on 16 vCPUs (AMD EPYC).", "HSE06 single point, 3 runs (cell with vacuum): from 65 s (36 atoms, 9 k-points) to 11 min (72 atoms, 4 k-points) on 16 vCPUs (AMD EPYC), summing to 17 min.", "Together these used 11 vCPU-hours.", "These runs were for 3 cuts of its faces together."]}}